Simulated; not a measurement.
{"material": "amorphous Al₄₇Hf₃₆La₁₇ oxide", "nominal_atomic_percent": {"Al": 17.54, "Hf": 13.43, "La": 6.34, "O": 62.69}, "how_its_cells_were_made": "The learned potential PET-MAD-S 1.6 cooled 6 melts of about 100 atoms (starting temperature 4100 to 4500 K) at 91 to 99 K/ps, with its pressure corrected to DFT's, to 45% of their starting temperature, and then to 300 K in a few ps. VASP, in r²SCAN+rVV10 without spin, then relaxed each glass's atoms and volume at 0 K. Springs kept the hot anions from pairing. So fast a quench leaves more disorder than a real glass has, and the composition may really crystallise or unmix.", "cell": "Number 4 of 6. One cell's values scatter about the glass's.", "atoms_in_the_cell": {"Al": 18, "Hf": 13, "La": 6, "O": 62}, "structure": {"method": "A learned potential's quench, last relaxed in r²SCAN+rVV10 by our DFT code.", "cubic_cell_side_angstrom": 10.844, "positions_angstrom": {"Al": [[0.77, 5.38, 5.69], [7.98, 4.36, 7.76], [9.62, 2.0, 8.91], [2.8, 0.72, 1.55], [6.89, 3.35, 3.06], [7.52, 6.94, 8.26], [7.87, 9.09, 5.77], [0.36, 1.04, 3.4], [4.54, 2.92, 10.65], [2.76, 10.25, 7.37], [10.01, 4.1, 2.61], [3.01, 0.62, 4.72], [2.15, 5.62, 3.13], [4.84, 5.43, 7.46], [3.78, 2.19, 7.46], [2.61, 4.94, 0.2], [5.71, 10.07, 7.86], [6.18, 8.35, 3.3]], "Hf": [[10.19, 7.47, 7.12], [0.14, 0.1, 6.95], [4.25, 4.08, 4.84], [1.9, 7.4, 8.8], [5.15, 5.6, 1.89], [2.88, 8.26, 1.64], [4.88, 8.02, 9.64], [7.86, 2.85, 0.27], [7.86, 7.63, 0.81], [1.6, 2.08, 9.75], [9.43, 2.62, 5.32], [8.29, 10.83, 3.0], [5.93, 0.95, 5.42]], "La": [[10.59, 7.89, 3.15], [5.82, 0.18, 0.75], [10.46, 10.08, 0.01], [10.18, 5.37, 10.1], [3.82, 7.96, 5.26], [7.56, 5.9, 4.98]], "O": [[1.51, 0.68, 0.37], [6.33, 8.2, 5.02], [5.93, 4.88, 3.73], [2.79, 6.19, 1.43], [3.94, 6.63, 8.39], [10.73, 3.93, 5.89], [5.13, 0.99, 7.32], [2.32, 1.07, 7.79], [6.11, 2.25, 10.34], [4.16, 9.25, 7.38], [3.53, 2.64, 9.22], [8.15, 7.6, 6.7], [2.11, 10.32, 5.71], [1.65, 5.76, 9.86], [4.86, 5.91, 5.76], [2.99, 8.27, 10.34], [5.64, 7.28, 0.45], [4.33, 3.83, 7.03], [9.13, 5.74, 7.82], [2.12, 0.89, 3.2], [4.55, 10.61, 4.66], [4.36, 4.65, 0.13], [5.71, 2.56, 4.2], [4.62, 7.59, 2.94], [7.83, 3.68, 6.19], [1.43, 9.3, 7.96], [6.57, 4.17, 1.46], [10.31, 6.6, 5.23], [2.32, 5.11, 4.9], [9.78, 9.42, 6.63], [1.82, 3.43, 0.38], [10.24, 10.76, 2.46], [0.05, 0.61, 8.96], [8.19, 9.58, 0.88], [1.26, 6.54, 7.02], [8.67, 9.17, 4.17], [8.02, 6.75, 9.91], [9.67, 7.09, 1.19], [8.92, 1.28, 10.44], [9.49, 1.59, 7.16], [7.17, 7.02, 2.63], [6.46, 9.99, 2.8], [4.07, 1.8, 1.09], [8.5, 4.04, 3.66], [1.06, 8.85, 1.47], [0.42, 5.32, 2.86], [3.74, 10.07, 1.62], [2.1, 7.47, 3.55], [7.91, 1.08, 4.64], [5.26, 10.04, 9.62], [10.81, 0.92, 5.11], [10.71, 7.63, 9.09], [0.11, 3.19, 9.11], [7.48, 1.78, 2.06], [8.39, 3.45, 9.16], [6.55, 5.46, 7.91], [6.39, 8.28, 8.34], [3.64, 4.55, 2.93], [9.37, 4.03, 1.0], [3.48, 2.13, 5.51], [6.93, 10.33, 6.58], [10.47, 2.58, 3.3]]}}, "density": {"method": "The volume that VASP's r²SCAN+rVV10 gave after the learned potential's quench.", "known_error": "It was 4% from the measured density (root mean square) in 45 oxide glasses and dense films.", "g_per_cm3": 6.03}, "thermal_conductivity": {"method": "Calculated by the harmonic theory of Allen and Feldman, in r²SCAN+rVV10 without spin, by our plane-wave PAW DFT code. That relaxed the cell's atoms again at its volume, to 0.003 eV/Å, and found its force constants by perturbation theory, at 500 eV and Γ. They were interpolated to 4×4×4 wavevectors, with the long-ranged forces of the Born charges. A mode's diffusivity sums its couplings to the others by the heat flux, and we gave that sum's delta function a Gaussian's standard deviation of 1.3 meV, which is four spacings of the lower half of the modes. The modes have Bose–Einstein statistics, and the structure is frozen at every temperature. Anharmonicity, the long free paths of sound waves, any electrons' heat and a film's interfaces are left out.", "known_error": "It usually reads low, and it failed its check on films. For about 55 bulk oxide glasses at room temperature, it gave a median 0.8 of the measured value, and 0.65 to 1.1 for eight in ten. About a quarter of those were measured as diffusivities, which we multiplied by our own heat capacities. For 19 oxide and nitride films the median was 0.8 too, but that range was 0.5 to 1.6, and it predicted the changes between one laboratory's films no better than assuming none. In–Zn and In–Ga–Zn oxides read 0.45 to 0.75, and no oxide of Hf or Zr could be checked. Other temperatures are nearly unchecked, and the cold values can be much lower still, as Si₃N₄'s was at 100 K.", "at_300_k_w_per_m_k": 0.806, "along_x_y_and_z_at_300_k_w_per_m_k": [0.854, 0.753, 0.812], "by_temperature_w_per_m_k": {"100 K": 0.379, "150 K": 0.533, "200 K": 0.653, "250 K": 0.741, "300 K": 0.806, "400 K": 0.89, "500 K": 0.938, "600 K": 0.967}}, "dielectric_response": {"method": "Perturbation theory in r²SCAN+rVV10 by our DFT code, on a shifted 2×2×2 mesh, with the ions' part from the harmonic modes at Γ. One soft mode can dominate that part in a cell.", "known_error": "These weren't themselves checked against measurements. In 356 oxide cells both constants were a median 2% above those of a method in VASP, whose static constant erred by about 25% against measured oxides. That one was 1.6 to 1.8 times too high for five of nine films with much La or Zr, and only 0.4 to 0.6 of the four highest measured constants, those of Nb₂O₅, SrTa₂O₆, LaLuO₃ and a bismuth borate.", "electronic_dielectric_constant": 3.52, "static_dielectric_constant": 13.3, "mean_born_charges_e": {"Al": 2.8, "Hf": 4.57, "La": 4.1, "O": -2.17}}, "run_times": ["r²SCAN+rVV10 relaxation, perturbation theory with a field and Allen–Feldman sums in our DFT code (99 atoms): 647 s on 16 vCPUs (AMD EPYC)."]}